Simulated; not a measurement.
{"formula": "NaCaUCl6", "space_group": "P-31c", "property": "refractive index and optical absorption", "method": {"name": "r²SCAN+U by independent particles, moved to HSE06's gap, without excitons, local fields, phonons or spin–orbit coupling", "program": "dft", "known_error": "We have no test on magnets, and in our tests on 54 other crystals with direct gaps over 1.2 eV, it missed the refractive index measured below the gap by 3% on average."}, "notes": ["In a magnet one shift for all transitions is crude, and those within an ion's own shell, which colour many such crystals, are missing. With uranium, spin–orbit coupling could lower the edge by anything from almost nothing to about 1.2 eV, and no value from this spectrum is corrected for that. If p, d or f levels of uranium form a band edge, spin–orbit coupling mixes them, which can brighten a weak or forbidden transition, though not one that parity forbids. r²SCAN+U misplaces the f levels of uranium, so the transitions from or to them are unreliable.", "Spin–orbit coupling, which is left out, splits a partly filled f shell, and may change the gap and this spectrum markedly.", "The onsets share the error of HSE06's gap. We have no test on such magnets, and in our tests on four magnetic dioxides of actinides HSE06 missed the measured gap by 0.3 eV on average.", "The remaining notes are on the crystal's structure and ground state.", "The ground state's moments on uranium are the spins alone, without the orbital moments that spin–orbit coupling brings. The real moments on uranium, and their order, may be quite different, or they may vanish.", "In our tests on UO₂, CeO₂ and CeF₃, the gap in r²SCAN+U was about 1 to 3 eV too narrow (against the measured gaps in Chen and Kaltsoyannis, J. Phys. Chem. C 126, 11426, 2022; Lukens et al., Chemical Science, 2023; and Itoh et al., Journal of Luminescence, 2009).", "With spin–orbit coupling a gap in r²SCAN+U is usually too narrow, so it needn't be nearer the real one than the gap without.", "r²SCAN+U can choose the wrong magnetic order, or give one to a crystal that really has none."], "caution": "The crystal's structure or ground state is in some doubt; see the notes after the results.", "values": {"refractive_index_at_long_wavelengths": 1.71, "electronic_permittivity": 2.92, "refractive_index_at_589_nm": 1.75, "refractive_index_at_589_nm_by_polarisation": {"across c": 1.76, "along c": 1.72}, "birefringence_at_long_wavelengths": 0.036, "birefringence_at_589_nm": 0.042, "abbe_number": 20, "onset_of_direct_absorption_at_1_per_μm_eV": 3.17, "onset_above_band_gap_eV": 0.01, "onset_of_direct_absorption_at_10_per_μm_eV": 3.59, "direct_absorption_at_589_nm_per_μm": 0, "efficiency_of_an_ideal_solar_cell_0.5_μm_thick_by_direct_absorption_percent": 2.8}, "structure": {"cell": {"a": 7.077, "c": 12.137}, "sites": [["Na", "2b", 0, 0, 0], ["Ca", "2c", "1/3", "2/3", 0.25], ["U", "2d", "2/3", "1/3", 0.25], ["Cl", "12i", 0.0043, 0.3468, 0.1271]], "relaxed_in": "r²SCAN+U (U = 1 eV on uranium)", "starting_structure": "a calculated one from the Alexandria database"}, "ground_state": {"method": "r²SCAN+U", "program": "dft", "energy_above_hull_meV_per_atom": 43, "magnetic_order": "ferromagnetic", "kind_of_order_is_decided_in_this_method": false}, "notes_on_the_results": {"notes": ["Every transition is moved up by 0.72 eV, which makes the least direct gap 3.16 eV, as in HSE06. That is also its band gap.", "The transition across r²SCAN+U's least direct gap, at M, is weak: its Kane energy 2|p|²/m is 0.20 eV, as a mean over polarisations (0.24 across c and 0.10 along c). That is summed over the 6 transitions within about 0.03 eV of the lowest. No transition at that point up to 3.0 eV higher has a mean Kane energy of 1 eV.", "The polarisations' onsets lie close together: their spread, from where one reaches 1 per μm to where all do, is 0.02 eV.", "Up to 10 eV, the mean ε₂, smoothed by 0.1 eV, has peaks of 1.2 at 3.7 eV and 3.4 at 7.6 eV.", "Sunlight (AM1.5G) offers 1.2 mA/cm² above the band gap of 3.16 eV, of which a film 500 nm thick on a mirror, with no reflection at its front, absorbs 1.1. With only the radiative loss of a perfect absorber with that gap, a film's efficiency would be 2.8%.", "The remaining notes are on the crystal's structure and ground state.", "The magnetic order is undecided, since the lowest states are too close to rank with confidence. The spins lie 7.1 Å or more apart and hardly couple, so they would be paramagnetic at all but the lowest temperatures.", "The gap depends on the order: in r²SCAN+U and on the same k-points, another state, with opposed spins and no net moment, has a gap that is 0.06 eV wider."]}, "run_times": {"this_property": ["HSE06 single point with band energies (18 atoms, 18 k-points, bands at 4 k-points, spin-polarised): 6.7 min on 16 vCPUs (Intel Xeon).", "HSE06 single point with band energies (18 atoms, 18 k-points, bands at 4 k-points, spin-polarised): 2.7 min on 32 vCPUs (Intel Xeon).", "PBEsol+U single point, 6 runs (18 atoms, 2×2×2 k-mesh, spin-polarised): 14 s to 5.4 min each on 4 vCPUs, summing to 19 min.", "PBEsol+U search for the lowest filling of the orbitals (18 atoms, 2×2×2 k-mesh, spin-polarised, light settings): 6.0 min on 4 vCPUs (Intel Xeon).", "r²SCAN+U single point with independent-particle optics, 2 runs (18 atoms, 75 k-points, spin-polarised): 56 s (1 k-point for the optics, 68 empty bands) and 16 min (127 empty bands, k·p interpolation between the k-points) on 16 vCPUs (Intel Xeon).", "Together these used 9.4 vCPU-hours."]}}